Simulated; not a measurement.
{"formula": "Cu3WO6", "space_group": "Pa-3", "property": "electric field gradients and quadrupole couplings", "method": {"name": "r²SCAN+U (U = 3 eV on Cu and 3 eV on W)", "program": "dft", "known_error": "In our tests on 74 crystals, none a known magnet or with a U, 83 quadrupole couplings lay typically 10% from the measured ones, but small ones can be far off, and in four salts with nearly degenerate d orbitals Fe's Mössbauer splittings were mostly 1.6 to 3 times too large."}, "notes": ["The gradients are for atoms at rest. Vzz is the tensor's principal value of largest size. A coupling is the size of eQVzz/h, for the isotope's tabulated quadrupole moment Q (Stone, IAEA, INDC(NDS)-0833, 2021). A site's number counts its element's sites in the structure's order.", "Spin–orbit coupling is left out, which can move the gradients at and beside W. In our tests it moved some heavy elements' by next to nothing, and Bi's in Bi₂Se₃ by over half.", "We haven't compared a gradient at W with measurement, so the known error doesn't cover it.", "The gradients are those of the magnetic state, whose order, uneven filling of the orbitals or slight distortion can give a site a gradient or an asymmetry that the structure's symmetry forbids. Where it makes a site's atoms differ, the largest is given. An NQR line leaves out the hyperfine field of that order, which would split it.", "The remaining notes are on the crystal's structure and ground state.", "In our tests on ten oxides and oxychlorides of divalent Cu, the gap in r²SCAN with a U missed measured ones by 0.4 eV on average, and was from 1.0 too narrow to 0.4 too wide.", "r²SCAN+U can choose the wrong magnetic order, or give one to a crystal that really has none."], "caution": "Some of these results are doubtful; see the notes after them.", "values": {"sites": {"Cu": {"Vzz_1e21_V_per_m2": 14.7, "asymmetry": 0.89, "Vzz_axis": "towards a neighbouring O", "isotope": "63Cu", "quadrupole_coupling_size_MHz": 78.0, "highest_NQR_line_MHz": 43.8}, "W": {"Vzz_1e21_V_per_m2": 16.8, "asymmetry": 0.0}, "O1": {"Vzz_1e21_V_per_m2": -2.89, "asymmetry": 0.8, "isotope": "17O", "quadrupole_coupling_size_MHz": 1.79, "highest_NQR_line_MHz": 0.489}, "O2": {"Vzz_1e21_V_per_m2": 2.46, "asymmetry": 0.91, "isotope": "17O", "quadrupole_coupling_size_MHz": 1.52, "highest_NQR_line_MHz": 0.409}}}, "structure": {"cell": {"a": 9.799}, "sites": [["Cu", "24d", 0.0965, 0.2495, 0.8598], ["W", "8c", 0.3834, 0.3834, 0.3834], ["O", "24d", 0.0383, 0.1949, 0.5565], ["O", "24d", 0.09, 0.7192, 0.697]], "relaxed_in": "r²SCAN+U (U = 3 eV on Cu and 3 eV on W)", "starting_structure": "a measured one from the Crystallography Open Database"}, "ground_state": {"method": "r²SCAN+U", "program": "dft", "energy_above_hull_meV_per_atom": 21, "magnetic_order": "antiferromagnetic"}, "notes_on_the_results": {"notes": ["By Löwdin's projections, Cu's d orbitals hold 9.27 electrons, and dxy + dx²−y² − (dxz + dyz)/2 − dz² is +0.55, with z along the axis of Vzz. These counts move charge from anions to cations, so they compare only between sites with like neighbours, and to about 0.03 electron. A positive imbalance makes Vzz more positive, but uneven p orbitals, which aren't counted, often outweigh it.", "Where the asymmetry is near 1, Vzz's sign and axis say little.", "The remaining notes are on the crystal's structure and ground state.", "The electrons with a U may settle in several states, and this is the lowest that a search found in this cell."]}, "run_times": {"this_property": ["r²SCAN+U single point with electric field gradients (80 atoms, 54 k-points, spin-polarised): 4.3 min on 16 vCPUs (AMD EPYC).", "r²SCAN+U single point (80 atoms, 54 k-points, spin-polarised): 4.8 min on 16 vCPUs (AMD EPYC).", "Together these used 2.4 vCPU-hours."]}}